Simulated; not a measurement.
{"formula": "KUO2S", "space_group": "P4mm", "property": "Bader charges", "method": {"name": "r²SCAN, with Bader's analysis of the density", "program": "our DFT code", "known_error": "In our tests on over 100 crystals, our DFT code's and VASP's mean charges of an element differed by 0.01 e in the median, and by about 0.3 e at most, in perchlorates, where our DFT code's match a calculation with all the electrons."}, "notes": ["A Bader charge is not an oxidation state: in a salt it's usually smaller, and in an alloy it also counts how the atoms share the space.", "Our own script averages the atoms' charges, and gives any maximum of the density on a bond between two like atoms of a non-metal or metalloid to those atoms.", "The values leave out spin–orbit coupling.", "The remaining notes are on the crystal's structure and ground state.", "A partly filled 5f shell has several states in r²SCAN, and a calculation can end in one that is up to 0.1 eV per atom above the lowest, with another gap and another ranking of the magnetic orders.", "The ground state's moments on uranium are the spins alone, without the orbital moments that spin–orbit coupling brings. The real moments on uranium, and their order, may be quite different, or they may vanish.", "r²SCAN puts the filled 5f levels of uranium too high and the empty ones too low, so the real gap may be much wider than r²SCAN's, as it was by 1.5 to 2 eV in our tests of three dioxides.", "With spin–orbit coupling a gap in r²SCAN is usually too narrow, so it needn't be nearer the real one than the gap without.", "r²SCAN can choose the wrong magnetic order, or give one to a crystal that really has none."], "structure": {"cell": {"a": 4.259, "c": 5.401}, "sites": [["K", "1a", 0, 0, 0], ["U", "1b", 0.5, 0.5, 0.4247], ["O", "2c", 0.5, 0, 0.4053], ["S", "1b", 0.5, 0.5, 0.9191]], "relaxed_in": "r²SCAN", "starting_structure": "a calculated one from the Alexandria database"}, "values": {"mean_charges_e": {"K": 0.82, "U": 2.67, "O": -1.16, "S": -1.16}, "mean_basin_volumes_Å3": {"K": 18.9, "U": 16.8, "O": 16.4, "S": 29.4}}, "ground_state": {"method": "r²SCAN", "program": "our DFT code", "energy_above_hull_meV_per_atom": 38, "magnetic_order": "antiferromagnetic"}, "run_times": {"this_property": ["Our DFT code, r²SCAN single point with Bader charges (10 atoms, 200 k-points, spin-polarised): 1.8 min on 4 vCPUs (Intel Xeon)."]}}